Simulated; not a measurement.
{"formula": "Sc3Ni2Ge3", "space_group": "Cmcm", "property": "relaxed structure and formation energy", "method": {"name": "r²SCAN", "program": "dft", "known_error": "On alloys and other crystals with few anions or none in our tests, it missed measured formation enthalpies by 0.05 eV per atom and volumes by 1.5% on average. Its competing phases and elements may have used any of our builds. Put on one zero, their energies agreed within 0.13 meV per atom in nine of ten, but about one magnetic run in fifty ended in another state."}, "notes": ["A learned potential took the relaxation's first steps, and DFT finished it. No distortion of lower symmetry was looked for, except any that an order of spins or orbitals brings, so the crystal may be unstable against one.", "The hull is built from a list of measured and predicted phases of these elements, in the same method. Most of those were relaxed by a learned potential and then loosely by DFT, which in a few left the potential's cell as it was.", "In our tests the cohesive energies of 22 transition metals missed by 0.4 eV per atom on average, and a compound carries its elements' errors in proportion.", "The states at the Fermi level are averaged over about 0.1 eV.", "A label such as Sc1 counts that element's sites, in the structure's order.", "The formation energy is relative to hcp Sc (ferromagnetic in r²SCAN, unlike the real metal; the moments lower that metal by about 40 meV per Sc atom), ferromagnetic fcc Ni and diamond Ge.", "Our list of phases has no other structure of this formula, so none was compared."], "structure": {"cell": {"a": 4.03, "b": 9.775, "c": 13.322}, "sites": [["Sc", "4c", 0, 0.1416, 0.25], ["Sc", "8f", 0, 0.4157, 0.1102], ["Ni", "8f", 0, 0.294, 0.6005], ["Ge", "4c", 0, 0.8461, 0.25], ["Ge", "8f", 0, 0.121, 0.0393]], "relaxed_in": "r²SCAN", "before_relaxation": {"source": "a calculated one from the Open Quantum Materials Database", "space_group": "Cmcm", "cell": {"a": 4.052, "b": 9.825, "c": 13.361}, "sites": [["Sc", "4c", 0, 0.1412, 0.25], ["Sc", "8f", 0, 0.4164, 0.1106], ["Ni", "8f", 0, 0.2931, 0.6004], ["Ge", "4c", 0, 0.8472, 0.25], ["Ge", "8f", 0, 0.12, 0.0399]]}}, "values": {"formation_energy_eV_per_atom": -0.857, "energy_above_hull_meV_per_atom": 4, "cohesive_energy_eV_per_atom": 4.99, "band_gap_eV": 0.0, "states_at_fermi_level_per_eV_per_atom": 0.34, "unenhanced_sommerfeld_coefficient_mJ_per_K2_per_mol_of_atoms": 0.8, "density_g_per_cm3": 5.95, "volume_Å3_per_atom": 16.4, "magnetic_order": "none", "dimensions_of_bonding": 3, "is_polar": false, "nearest_neighbours_Å": {"Ni–Ge": 2.33, "Sc–Ge": 2.81}, "neighbours": {"Sc1": "5 Ge (2 at 2.81, 2 at 2.84 and 1 at 2.89 Å), 4 Ni at 2.90 Å and 6 Sc (2 at 3.26 and 4 at 3.52 Å)", "Sc2": "7 Ge at 2.83 to 3.03 Å, 4 Ni (1 at 2.84, 2 at 2.88 and 1 at 3.05 Å) and 4 Sc (1 at 3.26, 1 at 3.37 and 2 at 3.52 Å)", "Ni": "4 Ge (2 at 2.33, 1 at 2.42 and 1 at 2.52 Å) and 6 Sc at 2.84 to 3.05 Å", "Ge1": "2 Ni at 2.42 Å (111° apart) and 7 Sc (4 at 2.83, 2 at 2.84 and 1 at 2.89 Å)", "Ge2": "3 Ni (2 at 2.33 and 1 at 2.52 Å), 1 Ge at 2.59 Å and 6 Sc at 2.81 to 3.03 Å"}, "shortest_distances_of_other_pairs_Å": {"Ni–Ni": 3.46}, "lowest_mixture_of_other_formulas": [{"formula": "ScNiGe", "space_group": "Pnma", "share_of_atoms": 0.75, "formation_energy_eV_per_atom": -0.849, "structure_is_from": "the Materials Project"}, {"formula": "ScGe", "space_group": "Cmcm", "share_of_atoms": 0.25, "formation_energy_eV_per_atom": -0.895, "structure_is_from": "the Materials Project"}], "energy_above_that_mixture_meV_per_atom": 4}, "notes_on_the_results": {"notes": ["The relaxed crystal is itself among the listed phases, one built by analogy.", "No lower state came from starting with parallel spins."]}, "run_times": {"relaxation_and_ground_state": ["The learned potential PET-OMat, first guess at the structure, which DFT may not use (16 atoms): 12 s on 4 vCPUs (AMD EPYC).", "r²SCAN single point, 2 runs (16 atoms): 19 s (40 k-points, spin-polarised) and 19 s (180 k-points, light settings) on 4 vCPUs (AMD EPYC).", "r²SCAN single point, 3 runs (16 atoms): from 13 s (180 k-points, spin-polarised, light settings) to 17 s (384 k-points) on 16 vCPUs (AMD EPYC), summing to 47 s.", "r²SCAN relaxation (16 atoms, 160 k-points, 5 steps): 21 s on 16 vCPUs (AMD EPYC).", "r²SCAN single point with band energies (16 atoms, 160 k-points, bands at 169 k-points): 24 s on 16 vCPUs (AMD EPYC).", "Together these used 28 vCPU-minutes."]}}